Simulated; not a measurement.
{"formula": "Ba2LaSnS5", "space_group": "Cmc2_1", "property": "orbital make-up of the electronic states", "method": {"name": "r²SCAN+rVV10, with Löwdin's projections of the states", "program": "our DFT code", "known_error": "In our tests on 61 crystals, our DFT code and VASP agreed within 0.05 eV on a centre and 1 point on a share nine times in ten, but another choice of orbitals often changes a share by 10 to 60% of itself, and typically moves a centre by 0.1 eV, or by 0.3 for an early metal's d and 0.7 for a metal's p."}, "notes": ["Our DFT code projects the states on free atoms' orbitals, made orthogonal by Löwdin's method, and our own script averages over energy, so counts and shares are approximate.", "A shell's centre is the mean energy of the middle 80% of its filled states, over all its element's atoms, and its marks are the means around their 10% and 90% points. Its count includes its share of the bonds, so a formally empty shell has one too.", "Densities of states are of both spins, and are converged to about 5%, except beside narrow peaks and in dips. Those at the Fermi level are averaged over about 0.1 eV, so beside a steep edge they take in its tail.", "The rest of the states lies in shells that aren't named, such as most elements' outer s, or in no orbital, as between the atoms. Most metals' empty p shells aren't projected on, so their neighbours' counts and shares take in part of that weight.", "The empty d shell of Ba is projected on for the shares, and not for the counts.", "The d shells of Ba and La are wide enough to take in part of the neighbours' states, so their weight in the filled states and at the Fermi level can be too high.", "The f shell of La is empty in the free atom, so its count is mixed in from other states, and its weight in the filled states and at the Fermi level depends much on the projection.", "These states are calculated without spin–orbit coupling, which would split Ba 5p and Sn 5p."], "structure": {"cell": {"a": 4.508, "b": 17.993, "c": 12.454}, "sites": [["Ba", "4a", 0, 0.1125, 0], ["Ba", "4a", 0, 0.128, 0.3709], ["La", "4a", 0, 0.2121, 0.668], ["Sn", "4a", 0, 0.4561, 0.2331], ["S", "4a", 0, 0.0448, 0.6473], ["S", "4a", 0, 0.2898, 0.0215], ["S", "4a", 0, 0.3198, 0.3167], ["S", "4a", 0, 0.365, 0.6831], ["S", "4a", 0, 0.4952, 0.9155]], "relaxed_in": "r²SCAN+rVV10", "starting_structure": "a calculated one from the Alexandria database"}, "values": {"filled_shells": {"Ba 5p": {"electrons_per_atom": 6.0, "centre_eV": -13.76, "lower_mark_eV": -14.3, "upper_mark_eV": -12.7}, "La 5d": {"electrons_per_atom": 1.8, "centre_eV": null, "lower_mark_eV": null, "upper_mark_eV": -2.7}, "La 4f": {"electrons_per_atom": 0.2, "centre_eV": -2.73, "lower_mark_eV": -3.8, "upper_mark_eV": -2.2}, "Sn 5s": {"electrons_per_atom": 1.5, "centre_eV": -7.62, "lower_mark_eV": -14.2, "upper_mark_eV": -0.9}, "Sn 5p": {"electrons_per_atom": 1.9, "centre_eV": null, "lower_mark_eV": null, "upper_mark_eV": -2.5}, "S 3p": {"electrons_per_atom": 4.9, "centre_eV": -3.35, "lower_mark_eV": -5.3, "upper_mark_eV": -2.4}}, "states_at_the_fermi_level_per_eV_per_atom": 0.055, "mean_states_per_eV_per_atom_in_ranges_from_the_fermi_level": {"−1.5 to 0 eV": 0.07, "−0.3 to 0 eV": 0.053, "0 to 0.3 eV": 0.061, "0 to 1.5 eV": 0.16}, "shares_at_the_fermi_level_percent": {"S 3p": 41, "Sn 5s": 33, "Sn 5p": 10, "La 5d": 4, "Ba 5d": 3, "La 4f": 1, "the rest": 9}, "states_at_the_fermi_level_per_eV_per_atom_of_its_element": {"Ba 5d": 0.008, "La 5d": 0.019, "La 4f": 0.003, "Sn 5s": 0.16, "Sn 5p": 0.047, "S 3p": 0.04}}, "ground_state": {"method": "r²SCAN+rVV10", "program": "our DFT code", "energy_above_hull_meV_per_atom": 56, "magnetic_order": "none"}, "notes_on_the_results": {"notes": ["Part of La 5d lies far down, among the s bands, which pull its lower mark down to −13.1 eV, and can pull its centre too, which comes out at −4.71 eV, so neither is given as a value.", "Part of Sn 5p lies far down, among the s bands, which pull its lower mark down to −14.1 eV, and can pull its centre too, which comes out at −6.51 eV, so neither is given as a value.", "Energies are from the Fermi level, and states are counted down to −12 eV, or −17 for Ba 5p, La 5d, Sn 5s, Sn 5p and S 3p. A shell may have gaps between its marks, so its centre is a mean and needn't be a level. Weight in a distant band can pull a mark far out, and the centre too.", "Within 1.5 eV of the Fermi level the density of states, per eV and atom and averaged over about 0.1 eV, is highest (0.70) at the upper end of that range. Within 1.5 eV of the Fermi level it is lowest (0.053) at −0.20 eV."]}, "run_times": {"this_property": ["Our DFT code, r²SCAN+rVV10 single point with density of states, 2 runs (18 atoms, 192 k-points, 1,350-point k-mesh for the density of states): 3.4 to 3.8 min each on 16 vCPUs (AMD EPYC).", "Of these, the runs added for the analysis of the shells (methods run: r²SCAN+rVV10) used 54 vCPU-minutes.", "Of these, the runs added for the analysis of the Fermi level (methods run: r²SCAN+rVV10) used 61 vCPU-minutes.", "A calculation may also rest on runs that weren't added for it."]}}